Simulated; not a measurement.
{"formula": "BiCrSnO6", "space_group": "P4_2nm", "property": "electric field gradients and quadrupole couplings", "method": {"name": "r²SCAN+U (U = 1 eV on Cr)", "program": "dft", "known_error": "In our tests on 74 crystals, none a known magnet or with a U, 83 quadrupole couplings lay typically 10% from the measured ones, but small ones can be far off, and in four salts with nearly degenerate d orbitals Fe's Mössbauer splittings were mostly 1.6 to 3 times too large."}, "notes": ["The gradients are for atoms at rest. Vzz is the tensor's principal value of largest size. A coupling is the size of eQVzz/h, for the isotope's tabulated quadrupole moment Q (Stone, IAEA, INDC(NDS)-0833, 2021, and for Bi arXiv:2503.19488). A site's number counts its element's sites in the structure's order. The gradients are calculated with harder PAW data than usual, which can change the gradients at elements other than Bi by about a tenth.", "Spin–orbit coupling is left out, which can move the gradients at and beside Bi and Sn. In our tests it moved some heavy elements' by next to nothing, and Bi's in Bi₂Se₃ by over half.", "The gradients are those of the magnetic state, whose order, uneven filling of the orbitals or slight distortion can give a site a gradient or an asymmetry that the structure's symmetry forbids. Where it makes a site's atoms differ, the largest is given. An NQR line leaves out the hyperfine field of that order, which would split it.", "The remaining notes are on the crystal's structure and ground state.", "In our tests on oxides, the gap in r²SCAN with a U missed measured ones by 0.5 eV on average, and was about as often too wide as too narrow.", "r²SCAN+U can choose the wrong magnetic order, or give one to a crystal that really has none."], "caution": "Some of these results are doubtful; see the notes after them.", "structure": {"cell": {"a": 4.735, "c": 9.557}, "sites": [["Bi", "2a", 0, 0, 0], ["Cr", "2a", 0, 0, 0.3334], ["Sn", "2a", 0, 0, 0.6674], ["O", "4c", 0.1861, 0.1861, 0.4964], ["O", "4c", 0.1921, 0.1921, 0.1744], ["O", "4c", 0.2016, 0.2016, 0.8306]], "relaxed_in": "r²SCAN+U (U = 1 eV on Cr)", "starting_structure": "a calculated one from the Alexandria database"}, "values": {"sites": {"Bi": {"Vzz_1e21_V_per_m2": 13.2, "asymmetry": 0.89, "Vzz_axis": "at right angles to c", "isotope": "209Bi", "quadrupole_coupling_size_MHz": 134, "highest_NQR_line_MHz": 20.9}, "Cr": {"Vzz_1e21_V_per_m2": 1.25, "asymmetry": 0.42, "isotope": "53Cr", "quadrupole_coupling_size_MHz": 4.55, "highest_NQR_line_MHz": 2.34}, "Sn": {"Vzz_1e21_V_per_m2": -6.09, "asymmetry": 0.93}, "O1": {"Vzz_1e21_V_per_m2": -10.8, "asymmetry": 0.64, "isotope": "17O", "quadrupole_coupling_size_MHz": 6.67, "highest_NQR_line_MHz": 1.88}, "O2": {"Vzz_1e21_V_per_m2": -11.4, "asymmetry": 0.58, "isotope": "17O", "quadrupole_coupling_size_MHz": 7.04, "highest_NQR_line_MHz": 1.99}, "O3": {"Vzz_1e21_V_per_m2": -12.1, "asymmetry": 0.46, "isotope": "17O", "quadrupole_coupling_size_MHz": 7.49, "highest_NQR_line_MHz": 2.16}}}, "ground_state": {"method": "r²SCAN+U", "program": "dft", "energy_above_hull_meV_per_atom": 82, "magnetic_order": "antiferromagnetic"}, "notes_on_the_results": {"notes": ["By Löwdin's projections, Bi's p orbital along the axis of Vzz holds 0.54 electrons, and the two across it 0.55 each on average. These counts move charge from anions to cations, so they compare only between sites with like neighbours, and to about 0.03 electron. In our tests an imbalance of under 0.2 electron followed the gradient poorly.", "Where the asymmetry is near 1, Vzz's sign and axis say little.", "The remaining notes are on the crystal's structure and ground state.", "The ground state's band edges weren't searched for again with spin–orbit coupling, so its gap with that may be too wide."]}, "run_times": {"this_property": ["r²SCAN+U single point with electric field gradients (36 atoms, 100 k-points, spin-polarised, 800 eV cutoff): 64 s on 16 vCPUs (AMD EPYC).", "r²SCAN+U single point (36 atoms, 100 k-points, spin-polarised): 43 s on 16 vCPUs (AMD EPYC).", "Together these used 29 vCPU-minutes."]}}